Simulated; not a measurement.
{"formula": "Y3RuPt2In2Sn", "space_group": "Amm2", "property": "orbital make-up of the electronic states", "method": {"name": "r²SCAN, with Löwdin's projections of the states", "program": "our DFT code", "known_error": "In our tests on 61 crystals, our DFT code and VASP agreed within 0.05 eV on a centre and 1 point on a share nine times in ten, but another choice of orbitals often changes a share by 10 to 60% of itself, and typically moves a centre by 0.1 eV, or by 0.3 for an early metal's d and 0.7 for a metal's p."}, "notes": ["Our DFT code projects the states on free atoms' orbitals, made orthogonal by Löwdin's method, and our own script averages over energy, so counts and shares are approximate.", "A shell's centre is the mean energy of the middle 80% of its filled states, over all its element's atoms, and its marks are the means around their 10% and 90% points. Its count includes its share of the bonds, so a formally empty shell has one too.", "Energies are from the Fermi level, and states are counted down to −12 eV, or −17 for Y 4d, In 5s, In 5p, Sn 5s and Sn 5p. A shell may have gaps between its marks, so its centre is a mean and needn't be a level. Weight in a distant band can pull a mark far out, and the centre too.", "Densities of states are of both spins, and are converged to about 5%, except beside narrow peaks and in dips. Those at the Fermi level are averaged over about 0.1 eV, so beside a steep edge they take in its tail.", "The rest of the states lies in shells that aren't named, such as most elements' outer s, or in no orbital, as between the atoms. Most metals' empty p shells aren't projected on, so their neighbours' counts and shares take in part of that weight.", "The d shell of Y is wide enough to take in part of the neighbours' states, so its weight in the filled states and at the Fermi level can be too high.", "These states are calculated without spin–orbit coupling, which would split In 5p, Pt 5d and Sn 5p.", "The remaining notes are on the crystal's structure and ground state.", "The magnetic orders were compared without spin–orbit coupling, which is strong on Ru, and can change which is lowest.", "r²SCAN can give a metal moments that are too large, or that the real one lacks, and can choose the wrong order."], "caution": "The crystal's structure or ground state is in some doubt; see the notes after the results.", "values": {"filled_shells": {"Y 4d": {"electrons_per_atom": 2.0, "centre_eV": -2.6, "lower_mark_eV": -5.9, "upper_mark_eV": -0.3}, "Ru 4d": {"electrons_per_atom": 7.5, "centre_eV": -1.85, "lower_mark_eV": -3.7, "upper_mark_eV": -0.7}, "Pt 5d": {"electrons_per_atom": 9.0, "centre_eV": -3.4, "lower_mark_eV": -4.2, "upper_mark_eV": -2.3}, "In 5s": {"electrons_per_atom": 1.1, "centre_eV": -5.95, "lower_mark_eV": -7.5, "upper_mark_eV": -2.2}, "In 5p": {"electrons_per_atom": 2.2, "centre_eV": -2.55, "lower_mark_eV": -5.6, "upper_mark_eV": -0.4}, "Sn 5s": {"electrons_per_atom": 1.3, "centre_eV": -7.91, "lower_mark_eV": -9.1, "upper_mark_eV": -3.5}, "Sn 5p": {"electrons_per_atom": 2.8, "centre_eV": -2.97, "lower_mark_eV": -5.3, "upper_mark_eV": -0.5}}, "states_at_the_fermi_level_per_eV_per_atom": 0.62, "mean_states_per_eV_per_atom_in_ranges_from_the_fermi_level": {"−1.5 to 0 eV": 0.63, "−0.3 to 0 eV": 0.59, "0 to 0.3 eV": 0.61, "0 to 1.5 eV": 0.4}, "shares_at_the_fermi_level_percent": {"Y 4d": 41, "In 5p": 20, "Ru 4d": 15, "Sn 5p": 7, "Pt 5d": 5, "In 5s": 1, "the rest": 11}, "states_at_the_fermi_level_per_eV_per_atom_of_its_element": {"Y 4d": 0.75, "Ru 4d": 0.83, "Pt 5d": 0.15, "In 5s": 0.024, "In 5p": 0.56, "Sn 5s": 0.024, "Sn 5p": 0.4}}, "structure": {"cell": {"a": 3.724, "b": 13.394, "c": 7.729}, "sites": [["Y", "2a", 0, 0, 0], ["Y", "4d", 0, 0.2006, 0.3965], ["Ru", "2a", 0, 0, 0.5891], ["Pt", "4e", 0.5, 0.1666, 0.0981], ["In", "4e", 0.5, 0.1309, 0.7294], ["Sn", "2b", 0.5, 0, 0.3351]], "relaxed_in": "r²SCAN", "starting_structure": "a calculated one from the Open Quantum Materials Database"}, "ground_state": {"method": "r²SCAN", "program": "our DFT code", "energy_above_hull_meV_per_atom": 10, "magnetic_order": "antiferromagnetic", "kind_of_order_is_decided_in_this_method": false}, "notes_on_the_results": {"notes": ["Within 1.5 eV of the Fermi level the density of states, per eV and atom and averaged over about 0.1 eV, is highest (1.03) at the lower end of that range. Within 1.5 eV of the Fermi level it is lowest (0.23) at +1.00 eV.", "The remaining notes are on the crystal's structure and ground state.", "The magnetic order is undecided, since the lowest states are too close to rank with confidence."]}, "run_times": {"this_property": ["Our DFT code, r²SCAN single point with density of states (18 atoms, 150 k-points, 810-point k-mesh for the density of states, spin-polarised): 4.7 min on 16 vCPUs (AMD EPYC)."]}}